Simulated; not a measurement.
{"formula": "Rb2PO3F", "space_group": "Pnma", "property": "dielectric response", "method": {"name": "r²SCAN perturbation theory, at 0 K", "program": "dft", "known_error": "In our tests against measurements, in r²SCAN, electronic permittivities of main-group and closed-shell compounds were typically 4% too high (65 crystals), and static ones under 20 were 4% off (85, mostly measured at room temperature)."}, "notes": ["The indices and the reflectance, at normal incidence, hold well below the gap and above the vibrations, and the polarisability is by Clausius and Mossotti's relation. A single permittivity is a mean over directions, and the single index and the reflectance follow from the mean electronic permittivity. The principal indices are listed lowest first, and the birefringence is their spread.", "Tensors have x along a and y in the plane of a and b, and a Born tensor is that of the atom at its site's listed position, with a row for each direction of the field. An element's sites are numbered in the structure's order.", "The listed frequencies are harmonic, at Γ and transverse, with each degenerate set given once. Stability away from Γ wasn't calculated.", "The remaining notes are on the crystal's structure and ground state.", "The gap in r²SCAN is typically 20 to 30% too narrow, by our tests."], "caution": "Some of these results are doubtful; see the notes after them.", "values": {"static_permittivity": 5.97, "electronic_permittivity": 2.23, "ionic_permittivity": 3.74, "refractive_index": 1.49, "principal_refractive_indices": [1.478, 1.499, 1.502], "birefringence": 0.024, "reflectance_below_the_gap": 0.039, "electronic_polarisability_Å3_per_formula_unit": 8.81, "static_permittivity_tensor": [[5.39, 0, 0], [0, 6.21, 0], [0, 0, 6.31]], "electronic_permittivity_tensor": [[2.19, 0, 0], [0, 2.26, 0], [0, 0, 2.25]], "born_charges_e": [{"site": "Rb1", "mean": 1.26, "tensor": [[1.32, 0, 0], [0, 1.21, 0], [0.03, 0, 1.26]]}, {"site": "Rb2", "mean": 1.22, "tensor": [[1.18, 0, 0.04], [0, 1.26, 0], [0.04, 0, 1.22]]}, {"site": "P", "mean": 2.95, "tensor": [[2.65, 0, 0.05], [0, 3.14, 0], [0.06, 0, 3.07]]}, {"site": "O1", "mean": -1.47, "tensor": [[-1.16, 0, -0.29], [0, -1.24, 0], [-0.2, 0, -1.99]]}, {"site": "O2", "mean": -1.46, "tensor": [[-1.08, -0.14, -0.05], [-0.07, -1.87, -0.38], [0.02, -0.39, -1.43]]}, {"site": "F", "mean": -1.04, "tensor": [[-1.82, 0, 0.14], [0, -0.63, 0], [0.13, 0, -0.69]]}], "infrared_active_frequencies_cm-1": [57, 70, 73, 75, 79, 82, 86, 89, 106, 108, 113, 118, 121, 126, 128, 141, 360, 361, 370, 512, 514, 520, 521, 531, 659, 671, 998, 999, 1155, 1163, 1202], "permittivity_that_each_adds": [0.01, 0.04, 0.01, 0.11, 0.04, 0.33, 0.23, 0.02, 0.01, 0.14, 0.36, 0.05, 0.83, 0.36, 0.79, 0.04, 0.0, 0.0, 0.0, 0.02, 0.01, 0.03, 0.04, 0.0, 0.13, 0.0, 0.01, 0.0, 0.07, 0.07, 0.0], "other_optical_frequencies_cm-1": [24, 39, 43, 54, 62, 62, 64, 64, 66, 70, 70, 77, 79, 80, 90, 92, 97, 97, 101, 102, 106, 108, 111, 112, 117, 123, 130, 134, 138, 360, 360, 364, 365, 365, 514, 516, 520, 522, 524, 525, 531, 676, 690, 1003, 1005, 1153, 1162, 1163, 1164, 1165], "highest_polar_longitudinal_frequency_cm-1": 1218}, "structure": {"cell": {"a": 7.898, "b": 6.116, "c": 10.511}, "sites": [["Rb", "4c", 0.0037, 0.25, 0.2158], ["Rb", "4c", 0.1713, 0.25, 0.5796], ["P", "4c", 0.2421, 0.25, 0.9158], ["O", "4c", 0.3068, 0.25, 0.0511], ["O", "8d", 0.2251, 0.5417, 0.343], ["F", "4c", 0.0346, 0.25, 0.933]], "relaxed_in": "r²SCAN", "starting_structure": "a measured one from the Crystallography Open Database"}, "ground_state": {"method": "r²SCAN", "program": "dft", "energy_above_hull_meV_per_atom": 0, "magnetic_order": "none"}, "notes_on_the_results": {"notes": ["Of the 3.74 that the ions add to the mean permittivity, 0.83 comes from the vibration at 121 cm⁻¹ (kinetic energy 49% O, 36% Rb and 15% P), 0.79 from that at 128 cm⁻¹ (37% Rb, 34% O, 19% P and 11% F) and 0.36 from that at 126 cm⁻¹ (40% Rb, 31% O, 17% P and 13% F). The lowest vibration that adds 0.1 or more is at 75 cm⁻¹ (82% O and 17% Rb), and adds 0.11. The polar vibrations' mean frequency, weighted by what each adds and taken over inverse squares, is 114 cm⁻¹.", "The lowest optical vibration's kinetic energy is 42% Rb, 35% F and 20% O, and the highest one's 55% O and 45% P.", "The lowest vibration at Γ, at 24 cm⁻¹, is too near zero to tell whether the crystal would distort.", "The structure's symmetry forbids piezoelectricity."]}, "run_times": {"this_property": ["r²SCAN DFPT Γ-point phonons, permittivity and Born charges with their ground state (28 atoms, 24 k-points, further k-points of its own for the field's response): 79 s on 16 vCPUs (AMD EPYC)."]}}